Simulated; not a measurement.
{"formula": "GeOSe", "space_group": "Cc", "property": "refractive index and optical absorption", "method": {"name": "r²SCAN by independent particles, moved to HSE06's gap, without excitons, local fields, phonons or spin–orbit coupling", "program": "dft", "known_error": "In our tests on 54 crystals with direct gaps over 1.2 eV, it missed the refractive index measured below the gap by 3% on average, while Abbe numbers were about a quarter too high, and absorption near the edge was often only half the measured."}, "notes": ["The onsets share the error of HSE06's gap. In our tests on 150 semiconductors to which it gave 1 to 4 eV, HSE06 missed the measured gap by 0.3 eV on average, and was up to about 1 eV too narrow in ionic ones.", "Coordinates of k are in the reciprocal axes of the conventional cell.", "The remaining notes are on the crystal's structure and ground state.", "The gap in r²SCAN is typically 20 to 30% too narrow, by our tests."], "structure": {"cell": {"a": 7.622, "b": 8.489, "c": 5.166, "beta": 126.58}, "sites": [["Ge", "4a", 0, 0.1114, 0], ["O", "4a", 0.0759, 0.0572, 0.7496], ["Se", "4a", 0.1181, 0.3605, 0.2353]], "relaxed_in": "r²SCAN", "starting_structure": "a calculated one from the Alexandria database"}, "values": {"refractive_index_at_long_wavelengths": 2.16, "electronic_permittivity": 4.68, "refractive_index_at_589_nm": 2.27, "refractive_index_at_589_nm_by_polarisation": {"at 3° from c": 2.01, "along b": 2.36, "nearly perpendicular to the bc plane": 2.41}, "birefringence_at_long_wavelengths": 0.35, "birefringence_at_589_nm": 0.403, "abbe_number": 14, "onset_of_direct_absorption_at_1_per_μm_eV": 3.44, "onset_above_band_gap_eV": 0.64, "onset_of_direct_absorption_at_10_per_μm_eV": 3.78, "direct_absorption_at_589_nm_per_μm": 0, "efficiency_of_an_ideal_solar_cell_0.5_μm_thick_by_direct_absorption_percent": 1.2}, "ground_state": {"method": "r²SCAN", "program": "dft", "energy_above_hull_meV_per_atom": 122, "magnetic_order": "none"}, "notes_on_the_results": {"notes": ["Every transition is moved up by 0.70 eV, which makes the least direct gap 3.44 eV, as in HSE06. The band gap in HSE06 is 2.80 eV, and without phonons nothing is absorbed between the two.", "The transition across r²SCAN's least direct gap, at a point near k = (0.23, 1, −0.01), is weak: its Kane energy 2|p|²/m is 0.83 eV, as a mean over polarisations. The first transition at that point whose mean Kane energy is 1 eV or more lies 1.87 eV higher.", "Some polarisation reaches 1 per μm at 3.44 eV, and at 3.61 eV all of them do, a spread of 0.18 eV. The first polarisation lies at 20° from c and the last along b, 90° apart.", "Up to 10 eV, the mean ε₂, smoothed by 0.1 eV, has peaks of 5.3 at 4.5 eV, 4.7 at 5.3 eV, 6.2 at 6.2 eV and 6.4 at 7.6 eV.", "Sunlight (AM1.5G) offers 3.1 mA/cm² above the band gap of 2.80 eV, of which a film 500 nm thick on a mirror, with no reflection at its front, absorbs 0.5 by direct transitions. With only the radiative loss of a perfect absorber with that gap, a film's efficiency would be 1.2%. With so indirect a gap a real film also absorbs with a phonon's help, as silicon does, and could be far more efficient.", "The remaining notes are on the crystal's structure and ground state.", "Another structure of this formula, one from Alexandria in space group P2_1/c, whose strongest bonds, judged by their lengths, form layers, lies 48 meV per atom below the crystal."]}, "run_times": {"this_property": ["HSE06 single point with band energies (6 atoms, 75 k-points, bands at 6 k-points): 16 s on 16 vCPUs (AMD EPYC).", "r²SCAN single point with independent-particle optics (6 atoms, 144 k-points, 72-point k-mesh for the optics, 62 bands, k·p interpolation between the k-points): 18 s on 4 vCPUs (AMD EPYC).", "r²SCAN single point with independent-particle optics (6 atoms, 144 k-points, 1 k-point for the optics, 13 empty bands): 9 s on 4 vCPUs (AMD EPYC).", "Together these used 6.1 vCPU-minutes."]}}